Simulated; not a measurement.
{"series": "infrared bands: on amorphous SiO₂ with 4.1 OH per nm²: SiMe₃(OEt) binds at O–H and loses L as HL", "what_changes": "which ligand L reacts", "about": "These values are gathered from the members' own records, and the series may have further members that aren't given here. A pair of members is compared in the methods that have both. The methods disagree on it if two put it in opposite orders, each by more than any stated margin, and it's otherwise too close to tell if one is within that margin. Signs are counted likewise. A percentage is null where the mean size is within the margin. Agreement between methods doesn't show that they're right.", "quantities": [{"quantity": "the harmonic wavenumber of the mean C–H stretch of CH₃ on M, after the step, in cm⁻¹", "methods_and_checks": ["Plane-wave PAW DFT on slabs in VASP 6.6.1, with each method's force constants at its own minimum, for the atoms around the named group alone. In the quantity's name, M stands for an added group's central atom, A for one of the face's own atoms other than C, N, O or a chalcogen, and Hal for a halogen. A mean is over r²SCAN+rVV10's modes of that motion, by our code's assignment, whatever their phase or intensity, so neither it nor a highest mode need be where a member's band peaks. The other methods' modes are matched to those. Anharmonicity, which these values lack, lowers a stretch of H by about 4%, or more if it's hydrogen-bonded. Against 27 measured bands of groups on oxides and nitrides, mostly as powders or films, r²SCAN+rVV10's wavenumbers (with anharmonicity for stretches of H, and otherwise harmonic) are a median 1.5% off, or 27 cm⁻¹, with 11 too high. 25 are within 6%, and the worst is 9% off. Of 24 differences of 20 cm⁻¹ or more between like bands, 19 have the right sign, and their median error is 60%. 2 more measured bands couldn't be matched with a calculated one. 1 hadn't finished, and couldn't turn the verdict. That missed our marks, which were a median of 2.5%, nine in ten within 6%, four signs in five, and differences to 50%."], "members": [{"member": "Me", "note": "Here it's the mean C–H stretch of CH₃ on Si.", "r²SCAN+rVV10": 3085.0, "rev-vdW-DF2": 2998.0, "PBEsol": 3020.0}, {"member": "OEt", "note": "Here it's the mean C–H stretch of CH₃ on Si.", "r²SCAN+rVV10": 3073.0, "rev-vdW-DF2": 2990.0, "PBEsol": 3010.0}], "agreement": {"margin": 10.0, "all methods": {"on_each_member's_sign": {"agree": 2, "disagree": 0}, "on_each_pair's_order": {"agree": 0, "disagree": 0, "too_close_to_tell": 1}}, "rev-vdW-DF2 against r²SCAN+rVV10": {"on_each_member's_sign": {"agree": 2, "disagree": 0}, "on_each_pair's_order": {"agree": 0, "disagree": 0, "too_close_to_tell": 1}, "mean_difference": -85.0, "mean_absolute_difference_as_percent_of_the_mean_size": 2.8, "mean_absolute_difference_in_changes_between_members_as_percent_of_their_mean_size": 33.3}, "PBEsol against r²SCAN+rVV10": {"on_each_member's_sign": {"agree": 2, "disagree": 0}, "on_each_pair's_order": {"agree": 0, "disagree": 0, "too_close_to_tell": 1}, "mean_difference": -64.0, "mean_absolute_difference_as_percent_of_the_mean_size": 2.1, "mean_absolute_difference_in_changes_between_members_as_percent_of_their_mean_size": 16.7}}}, {"quantity": "the harmonic wavenumber of the mean umbrella of CH₃ on M, after the step, in cm⁻¹", "methods_and_checks": ["Plane-wave PAW DFT on slabs in VASP 6.6.1, with each method's force constants at its own minimum, for the atoms around the named group alone. In the quantity's name, M stands for an added group's central atom, A for one of the face's own atoms other than C, N, O or a chalcogen, and Hal for a halogen. A mean is over r²SCAN+rVV10's modes of that motion, by our code's assignment, whatever their phase or intensity, so neither it nor a highest mode need be where a member's band peaks. The other methods' modes are matched to those. Anharmonicity, which these values lack, lowers a stretch of H by about 4%, or more if it's hydrogen-bonded. Against 27 measured bands of groups on oxides and nitrides, mostly as powders or films, r²SCAN+rVV10's wavenumbers (with anharmonicity for stretches of H, and otherwise harmonic) are a median 1.5% off, or 27 cm⁻¹, with 11 too high. 25 are within 6%, and the worst is 9% off. Of 24 differences of 20 cm⁻¹ or more between like bands, 19 have the right sign, and their median error is 60%. 2 more measured bands couldn't be matched with a calculated one. 1 hadn't finished, and couldn't turn the verdict. That missed our marks, which were a median of 2.5%, nine in ten within 6%, four signs in five, and differences to 50%."], "members": [{"member": "Me", "note": "Here it's the mean umbrella of CH₃ on Si.", "r²SCAN+rVV10": 1281.0, "rev-vdW-DF2": 1253.0, "PBEsol": 1227.0}, {"member": "OEt", "note": "Here it's the mean umbrella of CH₃ on Si.", "r²SCAN+rVV10": 1274.0, "rev-vdW-DF2": 1246.0, "PBEsol": 1217.0}], "agreement": {"margin": 10.0, "all methods": {"on_each_member's_sign": {"agree": 2, "disagree": 0}, "on_each_pair's_order": {"agree": 0, "disagree": 0, "too_close_to_tell": 1}}, "rev-vdW-DF2 against r²SCAN+rVV10": {"on_each_member's_sign": {"agree": 2, "disagree": 0}, "on_each_pair's_order": {"agree": 0, "disagree": 0, "too_close_to_tell": 1}, "mean_difference": -28.0, "mean_absolute_difference_as_percent_of_the_mean_size": 2.2, "mean_absolute_difference_in_changes_between_members_as_percent_of_their_mean_size": null}, "PBEsol against r²SCAN+rVV10": {"on_each_member's_sign": {"agree": 2, "disagree": 0}, "on_each_pair's_order": {"agree": 0, "disagree": 0, "too_close_to_tell": 1}, "mean_difference": -55.5, "mean_absolute_difference_as_percent_of_the_mean_size": 4.3, "mean_absolute_difference_in_changes_between_members_as_percent_of_their_mean_size": null}}}, {"quantity": "the harmonic wavenumber of the highest heavy-atom stretch of O on A and M, after the step, in cm⁻¹", "methods_and_checks": ["Plane-wave PAW DFT on slabs in VASP 6.6.1, with each method's force constants at its own minimum, for the atoms around the named group alone. In the quantity's name, M stands for an added group's central atom, A for one of the face's own atoms other than C, N, O or a chalcogen, and Hal for a halogen. A mean is over r²SCAN+rVV10's modes of that motion, by our code's assignment, whatever their phase or intensity, so neither it nor a highest mode need be where a member's band peaks. The other methods' modes are matched to those. Anharmonicity, which these values lack, lowers a stretch of H by about 4%, or more if it's hydrogen-bonded. Against 27 measured bands of groups on oxides and nitrides, mostly as powders or films, r²SCAN+rVV10's wavenumbers (with anharmonicity for stretches of H, and otherwise harmonic) are a median 1.5% off, or 27 cm⁻¹, with 11 too high. 25 are within 6%, and the worst is 9% off. Of 24 differences of 20 cm⁻¹ or more between like bands, 19 have the right sign, and their median error is 60%. 2 more measured bands couldn't be matched with a calculated one. 1 hadn't finished, and couldn't turn the verdict. That missed our marks, which were a median of 2.5%, nine in ten within 6%, four signs in five, and differences to 50%."], "members": [{"member": "Me", "note": "Here it's the highest heavy-atom stretch of O on two Si.", "r²SCAN+rVV10": 1120.0, "rev-vdW-DF2": 1090.0, "PBEsol": 1087.0}, {"member": "OEt", "note": "Here it's the highest heavy-atom stretch of O on two Si.", "r²SCAN+rVV10": 1064.0, "rev-vdW-DF2": 1011.0, "PBEsol": 1014.0}], "agreement": {"margin": 10.0, "all methods": {"on_each_member's_sign": {"agree": 2, "disagree": 0}, "on_each_pair's_order": {"agree": 1, "disagree": 0}}, "rev-vdW-DF2 against r²SCAN+rVV10": {"on_each_member's_sign": {"agree": 2, "disagree": 0}, "on_each_pair's_order": {"agree": 1, "disagree": 0}, "mean_difference": -41.5, "mean_absolute_difference_as_percent_of_the_mean_size": 3.8, "mean_absolute_difference_in_changes_between_members_as_percent_of_their_mean_size": 41.1}, "PBEsol against r²SCAN+rVV10": {"on_each_member's_sign": {"agree": 2, "disagree": 0}, "on_each_pair's_order": {"agree": 1, "disagree": 0}, "mean_difference": -41.5, "mean_absolute_difference_as_percent_of_the_mean_size": 3.8, "mean_absolute_difference_in_changes_between_members_as_percent_of_their_mean_size": 30.4}}}]}